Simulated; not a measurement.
{"formula": "WO3", "space_group": "Pnma", "property": "orbital make-up of the electronic states", "method": {"name": "r²SCAN, with Löwdin's projections of the states", "program": "our DFT code", "known_error": "In our tests on 61 crystals, our DFT code and VASP agreed within 0.05 eV on a centre and 1 point on a share nine times in ten, but another choice of orbitals often changes a share by 10 to 60% of itself, and typically moves a centre by 0.1 eV, or by 0.3 for an early metal's d and 0.7 for a metal's p."}, "notes": ["Our DFT code projects the states on free atoms' orbitals, made orthogonal by Löwdin's method, and our own script averages over energy, so counts and shares are approximate.", "A shell's centre is the mean energy of the middle 80% of its filled states, over all its element's atoms, and its marks are the means around their 10% and 90% points. Its count includes its share of the bonds, so a formally empty shell has one too.", "What a shell has below the lowest energy that is counted, as in the 2s bands of N, O and F, is left out, so its count can be short.", "Energies are from the valence-band top, and states are counted down to −12 eV. A shell may have gaps between its marks, so its centre is a mean and needn't be a level. Weight in a distant band can pull a mark far out, and the centre too.", "The shares of the highest filled and the lowest empty state are means over any states that are degenerate with them. Those within 0.3 eV can differ, since a flatter band nearby can outweigh that state.", "The rest of the states lies in shells that aren't named, such as most elements' outer s, or in no orbital, as between the atoms. Most metals' empty p shells aren't projected on, so their neighbours' counts and shares take in part of that weight.", "These states are calculated without spin–orbit coupling, which would split W 5d.", "The remaining notes are on the crystal's structure and ground state.", "The gap in r²SCAN is typically 20 to 30% too narrow, by our tests.", "With spin–orbit coupling a gap in r²SCAN is usually too narrow, so it needn't be nearer the real one than the gap without."], "caution": "The crystal's structure or ground state is in some doubt; see the notes after the results.", "values": {"filled_shells": {"W 5d": {"electrons_per_atom": 3.0, "centre_eV": -4.42, "lower_mark_eV": -6.7, "upper_mark_eV": -2.4}, "O 2p": {"electrons_per_atom": 4.8, "centre_eV": -2.64, "lower_mark_eV": -5.8, "upper_mark_eV": -0.5}}, "shares_within_0.3_eV_of_the_valence_band_top_percent": {"O 2p": 99, "W 5d": 1, "the rest": 1}, "shares_within_0.3_eV_of_the_conduction_band_bottom_percent": {"W 5d": 92, "O 2p": 7}, "shares_of_the_highest_filled_state_percent": {"O 2p": 99, "W 5d": 1, "the rest": 1}, "shares_of_the_lowest_empty_state_percent": {"W 5d": 100}}, "structure": {"cell": {"a": 5.334, "b": 7.464, "c": 5.241}, "sites": [["W", "4a", 0, 0, 0], ["O", "4c", 0.0076, 0.25, 0.0678], ["O", "8d", 0.2207, 0.0341, 0.7195]], "relaxed_in": "r²SCAN", "starting_structure": "a calculated one from the Materials Project"}, "ground_state": {"method": "r²SCAN", "program": "our DFT code", "energy_above_hull_meV_per_atom": 40, "magnetic_order": "none"}, "notes_on_the_results": {"notes": ["The remaining notes are on the crystal's structure and ground state.", "The crystal lies 40 meV per atom above another structure of this formula, a measured one (COD 2106293) in space group P-1."]}, "run_times": {"this_property": ["Our DFT code, r²SCAN single point with density of states (16 atoms, 100 k-points, 968-point k-mesh for the density of states): 17 s on 16 vCPUs (AMD EPYC)."]}}